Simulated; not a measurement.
{"formula": "PdSeS", "space_group": "P2_12_12_1", "property": "electric field gradients and quadrupole couplings", "method": {"name": "r²SCAN+rVV10", "program": "dft", "known_error": "In our tests on 74 crystals, 83 quadrupole couplings of various elements lay typically 10% from the measured ones, and within 25% four times in five, though small ones can be far off."}, "notes": ["The gradients are for atoms at rest. Vzz is the tensor's principal value of largest size. A coupling is the size of eQVzz/h, for the isotope's tabulated quadrupole moment Q (Stone, IAEA, INDC(NDS)-0833, 2021)."], "caution": "The crystal's structure or ground state is in some doubt; see the notes after the results.", "structure": {"cell": {"a": 5.621, "b": 5.73, "c": 7.647}, "sites": [["Pd", "4a", 0.0207, 0.0075, 0.4997], ["Se", "4a", 0.1239, 0.6139, 0.4061], ["S", "4a", 0.0933, 0.8838, 0.9177]], "relaxed_in": "r²SCAN+rVV10", "starting_structure": "a calculated one from the Materials Project"}, "values": {"sites": {"Pd": {"Vzz_1e21_V_per_m2": null}, "Se": {"Vzz_1e21_V_per_m2": 40.1, "asymmetry": 0.41}, "S": {"Vzz_1e21_V_per_m2": 17.1, "asymmetry": 0.58, "Vzz_axis": "towards a neighbouring Se", "isotope": "33S", "quadrupole_coupling_size_MHz": 28.8, "highest_NQR_line_MHz": 15.2}}}, "ground_state": {"method": "r²SCAN+rVV10", "program": "dft", "energy_above_hull_meV_per_atom": 14, "magnetic_order": "none"}, "notes_on_the_results": {"notes": ["In 10²¹ V/m², Vzz comes out as −7.67 (asymmetry 0.17) at Pd. That isn't given as a value, since it's what is left of large parts that cancel, on which our codes have disagreed.", "By Löwdin's projections, S's p orbital along the axis of Vzz holds 1.14 electrons, and the two across it 1.61 each on average. These counts move charge from anions to cations, so they compare only between sites with like neighbours, and to about 0.03 electron. In our tests such counts followed large changes of a gradient, but not always those of about 10%.", "The remaining notes are on the crystal's structure and ground state.", "In r²SCAN+rVV10, a gap as narrow as this crystal's is often half the real one, or less."]}, "run_times": {"this_property": ["r²SCAN+rVV10 single point with electric field gradients (12 atoms, 150 k-points): 32 s on 4 vCPUs (AMD EPYC).", "r²SCAN+rVV10 single point (12 atoms, 150 k-points): 41 s on 4 vCPUs (AMD EPYC).", "Together these used 4.9 vCPU-minutes."]}}